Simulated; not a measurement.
{"material": "amorphous Ge₃₀Se₅₃S₁₇", "family": "infrared chalcogenide glasses", "design": {"base": "Se", "second": "Ge", "second_percent": 30, "third": "S", "third_percent": 17, "fourth": null, "fourth_percent": 0}, "nominal_atomic_percent": {"Ge": 30.0, "S": 17.0, "Se": 53.0}, "method": "One cell of this glass, which learned potentials quenched from the melt and DFT then relaxed. One cell's values scatter about the glass's. The melts were cooled under a load, which was chosen to bring six trial glasses near their measured densities. So fast a quench leaves more disorder than a real glass has, and the composition may really crystallise or unmix. VASP then calculated the cells in r²SCAN+rVV10 at one k-point, without spin. A cell counts as relaxed if no force is over 0.15 eV/Å. A learned potential proposes how the ions follow a strain or a field, and directions in which it slides are pinned. That can leave one cell's modulus a fifth too high. The moduli are Voigt's averages, an upper bound. Neighbours are counted within 0.4 Å of the sum of their covalent radii but not across four-membered rings, and their means are over the atoms. The mean bond length averages each kind of bond's median. The formation energy is from the elements' crystals and molecules, whose runs had their own cutoff and k-meshes, with no correction. The electrons' responses are plain r²SCAN's. The spectrum is of independent electrons on a finer mesh, with the empty bands raised by HSE06's shift. Tauc's line is fitted where α is 100,000 to 400,000 per cm. The index is at 1550 nm, from that spectrum alone. The index leaves out the defects' absorption, below the Tauc gap or under 0.25 eV in r²SCAN. A nearly gapless cell's index can be a fifth from the others'.", "check_against_measurements": {"summary": "Against measurements on chalcogenide films and glasses, this method's mean error, and its root-mean-square error in a change, were: density 3% low and 4% (32 cases, and 1 with no value); Young's modulus 14% low and 20% (32 cases); index 7% high and 11% (18 cases); dielectric constant κ 4% high and 24% (8 cases, and 2 with no value); Tauc gap 22% low and 29% (27 cases). Over amorphous materials of all sorts, they were 1% high and 2% for 50 bond lengths, and 1% high and 13% for 53 coordination numbers. Between like materials the Tauc gap did no better than predicting no change. There were too few cases to judge dielectric constant κ. No formation energy or thermal conductivity was compared.", "properties": {"density": {"bar": "met", "least_change_taken_as_resolved": "10%"}, "Young's modulus": {"bar": "missed, with an error in a change of 20%, against a bar of 13% and 44% for predicting no change", "least_change_taken_as_resolved": "22%"}, "refractive index": {"bar": "missed, with an error in a change of 11%, against a bar of 3.5% and 22% for predicting no change", "least_change_taken_as_resolved": "13%"}, "mean bond length": {"bar": "missed, with an error in a change of 2.7% among films, against a bar of 2% and 22% for predicting no change", "least_change_taken_as_resolved": "4%"}, "mean coordination number": {"bar": "missed, with an error in a change of 13% (15% among films), against a bar of 10% and 69% for predicting no change", "least_change_taken_as_resolved": "17%"}}, "failed": {"Tauc gap, between like materials": "an error in a change of 29%, against a bar of 9% and 24% for predicting no change"}}, "atoms_in_the_cell": {"Ge": 30, "S": 17, "Se": 53}, "density_g_per_cm3": 3.721, "youngs_modulus_gpa": 13.433, "mean_coordination": 2.6, "mean_bond_length_angstrom": 2.341, "formation_energy_ev_per_atom": -0.193, "static_dielectric_constant": 7.136, "refractive_index": 2.324, "tauc_gap_ev": 1.633, "bulk_modulus_gpa": 9.136, "shear_modulus_gpa": 5.352, "electronic_dielectric_constant": 5.295, "hse06_gap_between_levels_at_gamma_ev": 1.576, "failures": [], "structure_from_the_learned_potential": {"cubic_cell_side_angstrom": 14.535, "positions_angstrom": {"Ge": [[3.237, 3.632, 12.924], [0.395, 14.356, 10.575], [1.79, 4.632, 5.043], [6.246, 14.258, 6.823], [9.495, 3.089, 13.216], [11.541, 4.77, 10.348], [6.154, 10.899, 8.295], [11.105, 0.069, 7.267], [6.215, 2.329, 13.487], [8.49, 9.381, 0.609], [3.165, 12.54, 1.15], [7.345, 4.816, 5.235], [1.943, 10.28, 2.661], [12.246, 7.953, 1.363], [0.038, 2.701, 10.886], [14.482, 7.596, 4.592], [11.688, 6.646, 7.194], [4.765, 2.341, 5.205], [10.206, 11.18, 12.743], [3.854, 8.427, 8.852], [1.246, 0.507, 14.022], [8.784, 1.179, 0.815], [13.121, 0.127, 5.14], [12.848, 9.129, 13.369], [13.029, 11.372, 10.664], [9.903, 3.548, 7.291], [4.551, 5.33, 7.208], [14.077, 1.217, 2.508], [4.996, 9.523, 0.857], [9.735, 11.656, 9.374]], "S": [[10.803, 9.056, 12.471], [3.583, 4.181, 0.491], [10.317, 1.047, 13.708], [11.622, 4.591, 6.357], [12.104, 1.337, 3.531], [1.97, 6.691, 4.215], [7.695, 2.942, 11.912], [11.591, 10.423, 9.237], [12.762, 10.073, 0.889], [11.07, 6.741, 9.38], [8.57, 11.548, 11.273], [7.269, 13.7, 3.343], [1.532, 1.568, 9.695], [4.398, 1.849, 12.282], [13.279, 7.077, 14.086], [8.785, 3.468, 0.802], [8.095, 4.873, 7.358]], "Se": [[3.563, 11.873, 3.398], [1.682, 13.456, 12.346], [7.426, 8.731, 13.077], [5.499, 6.694, 8.847], [5.542, 7.7, 13.986], [13.987, 7.335, 6.947], [0.935, 2.909, 13.22], [14.152, 3.808, 4.603], [5.672, 13.123, 8.813], [14.41, 12.586, 9.141], [9.903, 7.569, 1.322], [13.637, 0.26, 0.396], [13.198, 1.2, 7.258], [12.871, 6.559, 3.188], [0.262, 9.934, 4.324], [9.324, 0.083, 2.841], [3.16, 8.409, 1.87], [3.149, 3.168, 3.748], [10.779, 8.377, 5.849], [12.026, 12.657, 12.39], [10.337, 2.92, 9.534], [13.946, 4.792, 10.069], [5.407, 10.041, 6.204], [3.219, 9.431, 6.827], [11.666, 12.874, 5.741], [12.974, 1.033, 11.241], [3.03, 0.417, 1.033], [8.447, 10.535, 7.738], [2.895, 7.162, 11.808], [10.049, 14.011, 9.295], [3.918, 5.106, 11.245], [9.607, 1.534, 6.096], [6.863, 9.584, 2.334], [6.937, 2.656, 4.325], [5.168, 9.866, 10.204], [2.226, 4.839, 7.376], [4.718, 2.886, 7.657], [9.355, 11.579, 0.358], [6.797, 1.785, 7.977], [8.728, 6.02, 3.777], [1.069, 11.502, 0.829], [4.307, 0.064, 5.483], [7.722, 12.958, 5.344], [0.161, 3.507, 2.312], [14.417, 9.788, 11.755], [5.836, 4.143, 0.477], [0.665, 14.361, 4.076], [11.062, 4.814, 12.7], [6.734, 0.305, 0.041], [8.596, 7.912, 5.197], [4.786, 11.607, 14.221], [5.306, 6.066, 5.13], [1.829, 7.661, 9.783]]}}, "structure_relaxed_by_dft": {"cubic_cell_side_angstrom": 14.554, "positions_angstrom": {"Ge": [[3.16, 4.034, 12.973], [0.463, 0.057, 10.96], [1.763, 4.533, 5.045], [6.263, 14.165, 6.701], [9.386, 3.162, 13.168], [11.395, 4.741, 10.167], [6.381, 10.809, 8.181], [11.135, 0.081, 7.429], [6.034, 2.452, 13.593], [8.48, 9.364, 0.608], [3.17, 12.538, 1.368], [7.287, 4.7, 5.06], [1.955, 10.133, 2.696], [12.256, 7.919, 1.318], [0.058, 3.077, 11.047], [14.443, 7.446, 4.535], [11.579, 6.529, 7.046], [4.717, 2.213, 5.166], [10.253, 11.219, 12.807], [3.996, 8.367, 8.719], [1.4, 0.918, 14.147], [8.725, 1.227, 0.729], [13.188, 0.136, 5.335], [12.916, 9.171, 13.379], [13.138, 11.57, 10.805], [9.773, 3.431, 7.198], [4.592, 5.26, 7.086], [14.075, 1.01, 2.58], [4.968, 9.502, 0.891], [9.841, 11.703, 9.455]], "S": [[10.856, 9.102, 12.487], [3.534, 4.407, 0.578], [10.225, 1.114, 13.609], [11.435, 4.487, 6.166], [12.136, 1.248, 3.686], [1.932, 6.586, 4.185], [7.501, 3.068, 11.97], [11.741, 10.542, 9.367], [12.788, 10.05, 0.922], [10.776, 6.663, 9.146], [8.614, 11.572, 11.326], [7.344, 13.597, 3.227], [1.579, 1.81, 10.013], [4.145, 2.056, 12.471], [13.299, 7.083, 14.038], [8.754, 3.524, 0.768], [7.969, 4.768, 7.201]], "Se": [[3.616, 11.609, 3.549], [1.64, 13.495, 12.605], [7.417, 8.778, 13.086], [5.651, 6.651, 8.629], [5.592, 7.681, 14.048], [13.901, 7.169, 6.869], [0.837, 4.395, 12.874], [14.139, 3.717, 4.634], [5.783, 13.012, 8.702], [14.333, 12.988, 9.354], [9.903, 7.531, 1.258], [13.81, 14.537, 0.57], [13.163, 1.323, 7.41], [12.86, 6.437, 3.08], [0.215, 9.772, 4.301], [9.321, 0.073, 2.722], [3.173, 8.271, 1.852], [3.074, 3.047, 3.734], [10.738, 8.264, 5.669], [12.076, 12.711, 12.597], [10.119, 2.888, 9.474], [13.694, 4.744, 9.619], [5.656, 9.923, 6.095], [3.441, 9.429, 6.677], [11.802, 12.856, 6.013], [13.135, 1.372, 11.699], [3.133, 0.294, 1.331], [8.704, 10.524, 7.734], [3.365, 7.446, 11.794], [10.045, 14.062, 9.443], [4.363, 5.355, 11.441], [9.586, 1.36, 6.092], [6.874, 9.559, 2.352], [6.902, 2.486, 4.276], [5.423, 9.731, 10.06], [2.264, 4.839, 7.363], [4.681, 2.775, 7.614], [9.344, 11.569, 0.398], [6.705, 1.638, 7.994], [8.658, 5.922, 3.578], [1.066, 11.5, 0.999], [4.331, 14.461, 5.356], [7.818, 12.935, 5.254], [0.137, 3.335, 2.37], [14.509, 9.893, 11.812], [5.767, 4.235, 0.61], [0.704, 14.346, 4.294], [11.002, 4.825, 12.539], [6.622, 0.396, 0.072], [8.548, 7.764, 5.064], [4.705, 11.574, 14.329], [5.248, 5.935, 4.937], [2.039, 7.688, 9.826]]}}, "run_times": ["melt and quench on a learned NEP in LAMMPS, and an anneal on PET-MAD-S 1.6, 6 runs (100 atoms): 736 to 859 s each on 4 vCPUs (AMD EPYC, Intel Xeon).", "r²SCAN+rVV10 relaxation in VASP, 6 runs (100 atoms): 489 to 2,686 s each on 16 vCPUs (AMD EPYC).", "r²SCAN response to a field in VASP, 4 runs (100 atoms): 1,074 to 2,662 s each on 16 vCPUs (AMD EPYC, Intel Xeon).", "r²SCAN+rVV10 force constants in VASP, 4 runs (100 atoms): 486 to 1,100 s each on 16 vCPUs (AMD EPYC, Intel Xeon).", "r²SCAN+rVV10 elastic constants in VASP, 6 runs (100 atoms): 920 to 1,510 s each on 16 vCPUs (AMD EPYC, Intel Xeon).", "HSE06 levels in VASP, 4 runs (100 atoms): 180 to 247 s each on 16 vCPUs (AMD EPYC).", "r²SCAN optical spectrum in VASP, 4 runs (100 atoms): 579 to 915 s each on 16 vCPUs (AMD EPYC, Intel Xeon)."]}